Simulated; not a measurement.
{"formula": "Zr2TcIr", "space_group": "Fm-3m", "property": "Bader charges", "method": {"name": "r²SCAN, with Bader's analysis of the density", "program": "our DFT code", "known_error": "In our tests on over 100 crystals, our DFT code's and VASP's mean charges of an element differed by 0.01 e in the median, and by about 0.3 e at most, in perchlorates, where our DFT code's match a calculation with all the electrons."}, "notes": ["A Bader charge is not an oxidation state: in a salt it's usually smaller, and in an alloy it also counts how the atoms share the space.", "Our own script averages the atoms' charges, and gives any maximum of the density on a bond between two like atoms of a non-metal or metalloid to those atoms.", "Electrons between the atoms, as in an electride, count as an atom's unless the density has a maximum there.", "The values leave out spin–orbit coupling."], "values": {"mean_charges_e": {"Zr": 1.6, "Tc": -1.07, "Ir": -2.13}, "mean_basin_volumes_Å3": {"Zr": 12.8, "Tc": 20.4, "Ir": 24.4}}, "structure": {"cell": {"a": 6.556}, "sites": [["Zr", "8c", 0.25, 0.25, 0.25], ["Tc", "4a", 0, 0, 0], ["Ir", "4b", 0.5, 0.5, 0.5]], "relaxed_in": "r²SCAN", "starting_structure": "a calculated one from the Materials Project"}, "ground_state": {"method": "r²SCAN", "program": "our DFT code", "energy_above_hull_meV_per_atom": 0, "magnetic_order": "none"}, "run_times": {"this_property": ["Our DFT code, r²SCAN single point with Bader charges (4 atoms, 14×14×14 k-mesh): 5 s on 4 vCPUs (AMD EPYC)."]}}